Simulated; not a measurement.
{"formula": "PtO2", "space_group": "P4_2/mnm", "property": "band gap", "method": {"name": "HSE06, without phonons or spin–orbit coupling, but for the values that name the coupling", "program": "dft", "known_error": "We have no test on such crystals, and in our tests on nine compounds of Pd, Pt or Ir without moments, none an oxide, fluoride or chloride, HSE06 missed the measured gap by 0.3 eV on average, either way."}, "notes": ["The change that spin–orbit coupling makes to the gap is from HSE06 made self-consistent with it.", "The remaining notes are on the crystal's structure and ground state.", "A real form can lie above another if it is made at high pressure or temperature. DFT can also misrank two forms, as r²SCAN puts rutile above anatase, and hcp Co above bcc."], "values": {"band_gap_eV": 0.65, "gap_type": "direct", "valence_top_at": "Γ", "conduction_bottom_at": "Γ", "least_direct_gap_eV": 0.65, "band_gap_with_spin_orbit_eV": 0.74, "least_direct_gap_with_spin_orbit_eV": 0.74}, "measured": ["Measured on PtO2 (P-3m1): band gap 1.8 eV (nanostructure, quoted from Jin et al.).", "Measured on PtO2 (P-3m1): band gap 1.3 eV (film, optical)."], "structure": {"cell": {"a": 4.537, "c": 3.175}, "sites": [["Pt", "2a", 0, 0, 0], ["O", "4f", 0.3091, 0.3091, 0]], "relaxed_in": "r²SCAN", "starting_structure": "a calculated one from the Materials Project"}, "ground_state": {"method": "r²SCAN", "program": "dft", "energy_above_hull_meV_per_atom": 38, "band_gap_eV": 0.0, "band_gap_with_spin_orbit_eV": 0.0, "magnetic_order": "none"}, "notes_on_the_results": {"notes": ["The structure was relaxed as a metal's, since r²SCAN leaves it no gap.", "The remaining notes are on the crystal's structure and ground state.", "The crystal lies 38 meV per atom above another structure of this formula, a measured one (COD 1530633) in space group Pnnm.", "Spin–orbit coupling takes the ground state's density of states at the Fermi level from 0.27 to 0.20 per eV per atom."]}, "run_times": {"this_property": ["HSE06 single point with band energies, 2 runs (6 atoms, 250 k-points): 12 s (bands at 3 k-points) and 13 s (bands at 9 k-points) on 16 vCPUs (AMD EPYC).", "HSE06 single point (6 atoms, 250 k-points): 14 s on 16 vCPUs (AMD EPYC).", "HSE06+SOC single point with band energies, 2 runs (6 atoms, 250 k-points): 76 s (bands at 3 k-points) and 90 s (bands at 2 k-points) on 16 vCPUs (AMD EPYC).", "Together these used 55 vCPU-minutes."]}}